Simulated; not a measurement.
{"formula": "Rb2AgRhCl6", "space_group": "Fm-3m", "property": "refractive index and optical absorption", "method": {"name": "r²SCAN+rVV10 by independent particles, moved to HSE06's gap, without excitons, local fields, phonons or spin–orbit coupling", "program": "dft"}, "notes": ["The onsets share the error of HSE06's gap. In our tests on 13 compounds of Ru, Rh or Os without moments, to which it gave under 2.3 eV, HSE06's gap was always wider than the measured one, by 0.35 eV on average.", "The remaining notes are on the crystal's structure and ground state.", "r²SCAN+rVV10 puts Cu's and Ag's filled d levels too high, so such a compound's gap is typically 1 to 2 eV too narrow, and can close."], "caution": "Some of these results are doubtful; see the notes after them.", "structure": {"cell": {"a": 9.968}, "sites": [["Rb", "8c", 0.25, 0.25, 0.25], ["Ag", "4a", 0, 0, 0], ["Rh", "4b", 0.5, 0.5, 0.5], ["Cl", "24e", 0.2632, 0, 0]], "relaxed_in": "r²SCAN+rVV10", "starting_structure": "a calculated one from the Open Quantum Materials Database"}, "values": {"refractive_index_at_long_wavelengths": 2.12, "electronic_permittivity": 4.49, "refractive_index_at_589_nm": 2.28, "abbe_number": null, "onset_of_direct_absorption_at_1_per_μm_eV": 3.03, "onset_above_band_gap_eV": 0.75, "onset_of_direct_absorption_at_10_per_μm_eV": 3.54, "direct_absorption_at_589_nm_per_μm": 0, "efficiency_of_an_ideal_solar_cell_0.5_μm_thick_by_direct_absorption_percent": 4.4}, "ground_state": {"method": "r²SCAN+rVV10", "program": "dft", "energy_above_hull_meV_per_atom": 0, "magnetic_order": "none"}, "notes_on_the_results": {"notes": ["The shift to HSE06's gap, of 1.27 eV, is probably set by d or f levels. It would then be false for the other transitions, and this spectrum far from the real one.", "Every transition is moved up by 1.27 eV, which makes the least direct gap 2.30 eV, as in HSE06. That is also its band gap, to within 0.02 eV.", "The transition across r²SCAN+rVV10's least direct gap, at X, is forbidden or nearly so: its Kane energy 2|p|²/m is under 0.01 eV. The first transition at that point whose mean Kane energy is 1 eV or more lies 1.64 eV higher.", "Direct absorption that is under 1 per μm, but can still matter in a thick piece, begins at the least direct gap of 2.30 eV.", "Up to 9 eV, the mean ε₂, smoothed by 0.1 eV, has peaks of 14 at 3.7 eV, 1.5 at 6.9 eV and 1.4 at 7.8 eV.", "The index rises by 0.1665 from 656 to 486 nm, for an Abbe number of 7.7, which doesn't count, since the crystal absorbs at or near those wavelengths.", "Sunlight (AM1.5G) offers 9.2 mA/cm² above the band gap of 2.28 eV, of which a film 500 nm thick on a mirror, with no reflection at its front, absorbs 2.4. With only the radiative loss of a perfect absorber with that gap, a film's efficiency would be 4.4%. That is as uncertain as the absorption near the edge.", "The shift exceeds the gap that it corrects, so the strength of the absorption near the edge is uncertain.", "Spin–orbit coupling, which is left out, narrows the band gap by 0.07 eV, and may move the onsets by as much."], "on_the_method": {"known_error": "In our test on pyrite, in which so large a shift was set by d levels, this method put the edge of absorption over 1 eV too high."}}, "run_times": {"this_property": ["HSE06 single point (10 atoms, 4×4×4 k-mesh): 10 s on 16 vCPUs (AMD EPYC).", "r²SCAN+rVV10 single point with independent-particle optics (10 atoms, 4×4×4 k-mesh, 99 bands, k·p interpolation between the k-points): 41 s on 4 vCPUs (Intel Xeon).", "r²SCAN+rVV10 single point with independent-particle optics (10 atoms, 4×4×4 k-mesh, 1 k-point for the optics, 21 empty bands): 27 s on 4 vCPUs (Intel Xeon).", "Together these used 7.2 vCPU-minutes."]}}